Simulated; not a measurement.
{"formula": "Y6Pd5Zn", "space_group": "Cmmm", "property": "relaxed structure and formation energy", "method": {"name": "r²SCAN", "program": "dft", "known_error": "On alloys and other crystals with few anions or none in our tests, it missed measured formation enthalpies by 0.05 eV per atom and volumes by 1.5% on average. Its competing phases and elements may have used any of our builds. Put on one zero, their energies agreed within 0.13 meV per atom in nine of ten, but about one magnetic run in fifty ended in another state."}, "notes": ["A learned potential took the relaxation's first steps, and DFT finished it. No distortion of lower symmetry was looked for, except any that an order of spins or orbitals brings, so the crystal may be unstable against one.", "The hull is built from a list of measured and predicted phases of these elements, in the same method. Most of those were relaxed by a learned potential and then loosely by DFT, which in a few left the potential's cell as it was.", "In our tests the cohesive energies of 22 transition metals missed by 0.4 eV per atom on average, and a compound carries its elements' errors in proportion.", "The states at the Fermi level are averaged over about 0.1 eV.", "A label such as Y1 counts that element's sites, in the structure's order.", "The formation energy is relative to hcp Y (ferromagnetic in r²SCAN, unlike the real metal; the moments lower that metal by about 40 meV per Y atom), fcc Pd (ferromagnetic in r²SCAN, unlike the real metal; the moments lower that metal by about 10 meV per Pd atom) and hcp Zn.", "Our list of phases has no other structure of this formula, so none was compared."], "values": {"formation_energy_eV_per_atom": -0.798, "energy_above_hull_meV_per_atom": 34, "cohesive_energy_eV_per_atom": 4.69, "band_gap_eV": 0.0, "states_at_fermi_level_per_eV_per_atom": 0.64, "unenhanced_sommerfeld_coefficient_mJ_per_K2_per_mol_of_atoms": 1.51, "density_g_per_cm3": 7.24, "volume_Å3_per_atom": 21.61, "magnetic_order": "none", "dimensions_of_bonding": 3, "is_polar": false, "nearest_neighbours_Å": {"Y–Pd": 2.99, "Y–Zn": 3.05}, "neighbours": {"Y1": "6 Pd (2 at 2.99, 2 at 3.02 and 2 at 3.05 Å), 2 Zn at 3.05 Å and 6 Y (1 at 3.45, 4 at 3.53 and 1 at 3.56 Å)", "Y2": "7 Pd at 3.00 to 3.09 Å, 1 Zn at 3.06 Å and 6 Y at 3.48 to 3.53 Å", "Pd1": "8 Y (4 at 3.02 and 4 at 3.05 Å), 2 Zn at 3.50 Å and 4 Pd at 3.53 Å", "Pd2": "8 Y (2 at 3.00, 4 at 3.04 and 2 at 3.05 Å) and 6 Pd (2 at 3.47, 2 at 3.51 and 2 at 3.53 Å)", "Pd3": "8 Y (2 at 2.99, 4 at 3.04 and 2 at 3.09 Å), 2 Zn at 3.46 Å and 2 Pd at 3.51 Å", "Zn": "8 Y (4 at 3.05 and 4 at 3.06 Å) and 6 Pd (4 at 3.46 and 2 at 3.50 Å)"}, "lowest_mixture_of_other_formulas": [{"formula": "YPd", "space_group": "Cmcm", "share_of_atoms": 0.833, "formation_energy_eV_per_atom": -0.921, "structure_is_from": "the Materials Project"}, {"formula": "YZn", "space_group": "Pm-3m", "share_of_atoms": 0.167, "formation_energy_eV_per_atom": -0.386}], "energy_above_that_mixture_meV_per_atom": 34}, "structure": {"cell": {"a": 4.963, "b": 14.91, "c": 7.008}, "sites": [["Y", "4k", 0, 0, 0.2462], ["Y", "8n", 0, 0.332, 0.2494], ["Pd", "2b", 0.5, 0, 0], ["Pd", "4i", 0, 0.1688, 0], ["Pd", "4j", 0, 0.1614, 0.5], ["Zn", "2c", 0.5, 0, 0.5]], "relaxed_in": "r²SCAN", "before_relaxation": {"source": "a calculated one from the Alexandria database", "space_group": "Cmmm", "cell": {"a": 4.991, "b": 14.958, "c": 7.059}, "sites": [["Y", "4k", 0, 0, 0.2461], ["Y", "8n", 0, 0.3323, 0.2492], ["Pd", "2b", 0.5, 0, 0], ["Pd", "4i", 0, 0.1686, 0], ["Pd", "4j", 0, 0.1622, 0.5], ["Zn", "2c", 0.5, 0, 0.5]]}}, "notes_on_the_results": {"notes": ["No lower state came from starting with parallel or opposed spins."]}, "run_times": {"relaxation_and_ground_state": ["The learned potential PET-MAD, first guess at the structure, which DFT may not use (12 atoms): 10 s on 4 vCPUs (AMD EPYC).", "r²SCAN single point, 12 runs (12 atoms): from 18 s (144 k-points, light settings) to 34 s (144 k-points, spin-polarised, light settings) on 4 vCPUs (AMD EPYC), summing to 5.8 min.", "r²SCAN single point, 2 runs (12 atoms): 12 s (144 k-points, spin-polarised, light settings) and 12 s (360 k-points) on 16 vCPUs (AMD EPYC).", "r²SCAN relaxation, 2 runs (12 atoms): 12 s (144 k-points, 5 steps) and 19 s (360 k-points, 4 steps) on 16 vCPUs (AMD EPYC).", "r²SCAN single point with band energies (12 atoms, 200 k-points, bands at 190 k-points): 19 s on 16 vCPUs (AMD EPYC).", "Together these used 43 vCPU-minutes."]}}